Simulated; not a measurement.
{"series": "Ions by the loss of Cl from SnCl₄₋ₙ(NH2)ₙ, in the gas", "what_changes": "the number of Cl ligands that NH2 replaces, n", "about": "These values are gathered from the members' own records, and the series may have further members that aren't given here. A pair of members is compared in the methods that have both. The methods disagree on it if two put it in opposite orders, each by more than any stated margin, and it's otherwise too close to tell if one is within that margin. Signs are counted likewise. A percentage is null where the mean size is within the margin. Agreement between methods doesn't show that they're right.", "quantities": [{"quantity": "the threshold at 0 K of dissociative attachment, with the electron on what is lost, in eV", "methods_and_checks": ["A threshold is the least energy that an electron has to bring for the parts at rest, with no barrier or resonance calculated, and a negative one means that the step gives out energy. Single points in PySCF, in a triple-zeta basis with diffuse functions (quadruple zeta for CCSD(T)), on ωB97X-D3(BJ) structures, with a shared spin–orbit shift and, unless the value is vertical, zero-point energy. A member may never have been made. Each ion has the lowest form that any start reached. Other isomers weren't searched for, and may lie lower. Thresholds of attachment aren't checked against measurements."], "members": [{"member": "e⁻ + SnCl4 → SnCl3 + Cl⁻", "ωB97M-V": -0.03, "PBE0-D3(BJ)": -0.04, "r²SCAN-D4": -0.11, "B2GP-PLYP-D3(BJ)": -0.02, "CCSD(T)": 0.07}, {"member": "e⁻ + SnCl3(NH2) → SnCl2(NH2) + Cl⁻", "ωB97M-V": 0.03, "PBE0-D3(BJ)": -0.01, "r²SCAN-D4": -0.1, "B2GP-PLYP-D3(BJ)": 0.03, "CCSD(T)": 0.11}, {"member": "e⁻ + SnCl2(NH2)2 → SnCl(NH2)2 + Cl⁻", "ωB97M-V": 0.21, "PBE0-D3(BJ)": 0.18, "r²SCAN-D4": 0.07, "B2GP-PLYP-D3(BJ)": 0.22, "CCSD(T)": 0.3}, {"member": "e⁻ + SnCl(NH2)3 → Sn(NH2)3 + Cl⁻", "ωB97M-V": 0.36, "PBE0-D3(BJ)": 0.33, "r²SCAN-D4": 0.21, "B2GP-PLYP-D3(BJ)": 0.36, "CCSD(T)": 0.43}], "agreement": {"margin": 0.05, "all methods": {"on_each_member's_sign": {"agree": 2, "disagree": 2}, "on_each_pair's_order": {"agree": 5, "disagree": 0, "too_close_to_tell": 1}}, "PBE0-D3(BJ) against ωB97M-V": {"on_each_member's_sign": {"agree": 2, "disagree": 0, "too_close_to_tell": 2}, "on_each_pair's_order": {"agree": 5, "disagree": 0, "too_close_to_tell": 1}, "mean_difference": -0.0275, "mean_absolute_difference_as_percent_of_the_mean_size": 17.5, "mean_absolute_difference_in_changes_between_members_as_percent_of_their_mean_size": 6.7}, "r²SCAN-D4 against ωB97M-V": {"on_each_member's_sign": {"agree": 2, "disagree": 0, "too_close_to_tell": 2}, "on_each_pair's_order": {"agree": 5, "disagree": 0, "too_close_to_tell": 1}, "mean_difference": -0.125, "mean_absolute_difference_as_percent_of_the_mean_size": 79.4, "mean_absolute_difference_in_changes_between_members_as_percent_of_their_mean_size": 16.3}, "B2GP-PLYP-D3(BJ) against ωB97M-V": {"on_each_member's_sign": {"agree": 2, "disagree": 0, "too_close_to_tell": 2}, "on_each_pair's_order": {"agree": 5, "disagree": 0, "too_close_to_tell": 1}, "mean_difference": 0.005, "mean_absolute_difference_as_percent_of_the_mean_size": 3.2, "mean_absolute_difference_in_changes_between_members_as_percent_of_their_mean_size": 3.0}, "CCSD(T) against ωB97M-V": {"on_each_member's_sign": {"agree": 2, "disagree": 0, "too_close_to_tell": 2}, "on_each_pair's_order": {"agree": 5, "disagree": 0, "too_close_to_tell": 1}, "mean_difference": 0.085, "mean_absolute_difference_as_percent_of_the_mean_size": 54.0, "mean_absolute_difference_in_changes_between_members_as_percent_of_their_mean_size": 7.4}}}, {"quantity": "the threshold at 0 K of dissociative ionisation, in eV", "methods_and_checks": ["A threshold is the least energy that an electron has to bring for the parts at rest, with no barrier or resonance calculated, and a negative one means that the step gives out energy. Single points in PySCF, in a triple-zeta basis with diffuse functions (quadruple zeta for CCSD(T)), on ωB97X-D3(BJ) structures, with a shared spin–orbit shift and, unless the value is vertical, zero-point energy. A member may never have been made. Each ion has the lowest form that any start reached. Other isomers weren't searched for, and may lie lower. The check that follows covers only the members that are marked as within it. On 16 measured thresholds of dissociative ionisation (of halomethanes, three hydrides and three carbonyls), ωB97M-V is off by a mean of 0.25 eV (2.1%), which passes the limit of 3% that was set beforehand, as do its trends."], "members": [{"member": "e⁻ + SnCl4 → SnCl3⁺ + Cl + 2 e⁻", "ωB97M-V": 12.23, "PBE0-D3(BJ)": 12.17, "r²SCAN-D4": 12.24, "B2GP-PLYP-D3(BJ)": 12.17, "CCSD(T)": 12.23}, {"member": "e⁻ + SnCl3(NH2) → SnCl2(NH2)⁺ + Cl + 2 e⁻", "ωB97M-V": 11.61, "PBE0-D3(BJ)": 11.56, "r²SCAN-D4": 11.63, "B2GP-PLYP-D3(BJ)": 11.54, "CCSD(T)": 11.62}, {"member": "e⁻ + SnCl2(NH2)2 → SnCl(NH2)2⁺ + Cl + 2 e⁻", "ωB97M-V": 11.07, "PBE0-D3(BJ)": 11.02, "r²SCAN-D4": 11.12, "B2GP-PLYP-D3(BJ)": 11.01, "CCSD(T)": 11.1}, {"member": "e⁻ + SnCl(NH2)3 → Sn(NH2)3⁺ + Cl + 2 e⁻", "note": "Sn(NH2)3⁺ keeps 2 imaginary modes, of up to 77i cm⁻¹, which pushing the atoms that way didn't remove.", "ωB97M-V": 10.5, "PBE0-D3(BJ)": 10.47, "r²SCAN-D4": 10.57, "B2GP-PLYP-D3(BJ)": 10.45, "CCSD(T)": 10.54}], "agreement": {"margin": 0.05, "all methods": {"on_each_member's_sign": {"agree": 4, "disagree": 0}, "on_each_pair's_order": {"agree": 6, "disagree": 0}}, "PBE0-D3(BJ) against ωB97M-V": {"on_each_member's_sign": {"agree": 4, "disagree": 0}, "on_each_pair's_order": {"agree": 6, "disagree": 0}, "mean_difference": -0.0475, "mean_absolute_difference_as_percent_of_the_mean_size": 0.4, "mean_absolute_difference_in_changes_between_members_as_percent_of_their_mean_size": 1.6}, "r²SCAN-D4 against ωB97M-V": {"on_each_member's_sign": {"agree": 4, "disagree": 0}, "on_each_pair's_order": {"agree": 6, "disagree": 0}, "mean_difference": 0.0375, "mean_absolute_difference_as_percent_of_the_mean_size": 0.3, "mean_absolute_difference_in_changes_between_members_as_percent_of_their_mean_size": 3.7}, "B2GP-PLYP-D3(BJ) against ωB97M-V": {"on_each_member's_sign": {"agree": 4, "disagree": 0}, "on_each_pair's_order": {"agree": 6, "disagree": 0}, "mean_difference": -0.06, "mean_absolute_difference_as_percent_of_the_mean_size": 0.5, "mean_absolute_difference_in_changes_between_members_as_percent_of_their_mean_size": 1.0}, "CCSD(T) against ωB97M-V": {"on_each_member's_sign": {"agree": 4, "disagree": 0}, "on_each_pair's_order": {"agree": 6, "disagree": 0}, "mean_difference": 0.02, "mean_absolute_difference_as_percent_of_the_mean_size": 0.2, "mean_absolute_difference_in_changes_between_members_as_percent_of_their_mean_size": 2.4}}}, {"quantity": "the threshold at 0 K of dissociative attachment, with the electron on what remains, in eV", "methods_and_checks": ["A threshold is the least energy that an electron has to bring for the parts at rest, with no barrier or resonance calculated, and a negative one means that the step gives out energy. Single points in PySCF, in a triple-zeta basis with diffuse functions (quadruple zeta for CCSD(T)), on ωB97X-D3(BJ) structures, with a shared spin–orbit shift and, unless the value is vertical, zero-point energy. A member may never have been made. Each ion has the lowest form that any start reached. Other isomers weren't searched for, and may lie lower. Thresholds of attachment aren't checked against measurements."], "members": [{"member": "e⁻ + SnCl4 → SnCl3⁻ + Cl", "ωB97M-V": -0.53, "PBE0-D3(BJ)": -0.51, "r²SCAN-D4": -0.51, "B2GP-PLYP-D3(BJ)": -0.64, "CCSD(T)": -0.54}, {"member": "e⁻ + SnCl3(NH2) → SnCl2(NH2)⁻ + Cl", "ωB97M-V": 0.2, "PBE0-D3(BJ)": 0.23, "r²SCAN-D4": 0.23, "B2GP-PLYP-D3(BJ)": 0.11, "CCSD(T)": 0.19}, {"member": "e⁻ + SnCl2(NH2)2 → SnCl(NH2)2⁻ + Cl", "ωB97M-V": 1.02, "PBE0-D3(BJ)": 1.07, "r²SCAN-D4": 1.05, "B2GP-PLYP-D3(BJ)": 0.95, "CCSD(T)": 1.0}, {"member": "e⁻ + SnCl(NH2)3 → Sn(NH2)3⁻ + Cl", "ωB97M-V": 1.94, "PBE0-D3(BJ)": 1.99, "r²SCAN-D4": 1.94, "B2GP-PLYP-D3(BJ)": 1.87, "CCSD(T)": 1.88}], "agreement": {"margin": 0.05, "all methods": {"on_each_member's_sign": {"agree": 4, "disagree": 0}, "on_each_pair's_order": {"agree": 6, "disagree": 0}}, "PBE0-D3(BJ) against ωB97M-V": {"on_each_member's_sign": {"agree": 4, "disagree": 0}, "on_each_pair's_order": {"agree": 6, "disagree": 0}, "mean_difference": 0.0375, "mean_absolute_difference_as_percent_of_the_mean_size": 4.1, "mean_absolute_difference_in_changes_between_members_as_percent_of_their_mean_size": 1.3}, "r²SCAN-D4 against ωB97M-V": {"on_each_member's_sign": {"agree": 4, "disagree": 0}, "on_each_pair's_order": {"agree": 6, "disagree": 0}, "mean_difference": 0.02, "mean_absolute_difference_as_percent_of_the_mean_size": 2.2, "mean_absolute_difference_in_changes_between_members_as_percent_of_their_mean_size": 1.2}, "B2GP-PLYP-D3(BJ) against ωB97M-V": {"on_each_member's_sign": {"agree": 4, "disagree": 0}, "on_each_pair's_order": {"agree": 6, "disagree": 0}, "mean_difference": -0.085, "mean_absolute_difference_as_percent_of_the_mean_size": 9.2, "mean_absolute_difference_in_changes_between_members_as_percent_of_their_mean_size": 1.7}, "CCSD(T) against ωB97M-V": {"on_each_member's_sign": {"agree": 4, "disagree": 0}, "on_each_pair's_order": {"agree": 6, "disagree": 0}, "mean_difference": -0.025, "mean_absolute_difference_as_percent_of_the_mean_size": 2.7, "mean_absolute_difference_in_changes_between_members_as_percent_of_their_mean_size": 1.9}}}]}